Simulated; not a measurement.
{"formula": "GeO2", "space_group": "P4_12_12", "property": "point defect", "of": {"defect": "Al on Ge's site"}, "method": {"name": "DD-RSH-CAM supercell at one k-point, with the atoms held where r²SCAN left them after a search in PBEsol, and corrected for its size", "program": "VASP 6.6.1, with our DFT code for the band gap and the permittivities, and pydefect 0.10.1 for the correction", "known_error": "Four deep acceptors' levels were 0.4 to 1.2 eV deeper than measured."}, "notes": ["Charges from +1 to −1 were calculated, in a supercell of 48 atoms whose images lie 10.0 Å apart. There, at one mean-value k-point, away from Γ, VASP relaxed eleven defect structures with PBEsol, and then, with r²SCAN, the best at each charge that the defect held. A relaxation stops, often at its first step in the second functional, once it is predicted to gain under 4 meV more in the first or 8 meV in the second, and that gain is counted. One that runs out of steps may have up to 50 meV left. The size correction (after Kumagai and Oba) uses a static permittivity of 4.7 to 5.7 by axis.", "VASP then ran DD-RSH-CAM on four of the defect's structures and on the perfect cell, with the atoms held. Those are the states that were stable in r²SCAN or might become so, and the hybrid hasn't tested any other charge. The valence-band top is the perfect cell's highest level, moved by r²SCAN's step from its k-point to the true top, and the gap of 8.2 eV is DD-RSH-CAM's by our DFT code. DD-RSH-CAM's share of exact exchange falls from 100% at short range to 36% at long range, which is the inverse of the crystal's electronic permittivity, and is half way between at 0.4 Å.", "This Al has no valence electron left to give once the defect's charge is −1, so at +1 the further holes are on the host's atoms. Only the nearest neighbours are listed, so longer bonds may be left out.", "The remaining notes are on the crystal's structure and ground state.", "The gap in r²SCAN is typically 20 to 30% too narrow, by our tests."], "caution": "Some of these results are doubtful; see the notes after them.", "values": {"host_band_gap_eV": 8.18, "stable_charges": [1, 0, -1], "further_charges_may_be_stable": true, "transition_levels": [{"charges": "+1/0", "above_valence_band_eV": 1.39, "below_conduction_band_eV": 6.8}, {"charges": "0/-1", "above_valence_band_eV": 3.65, "below_conduction_band_eV": 4.54}]}, "structure": {"cell": {"a": 4.98, "c": 7.11}, "sites": [["Ge", "4a", 0.1742, 0.1742, 0], ["O", "8b", 0.1671, 0.7742, 0.4573]], "relaxed_in": "r²SCAN", "starting_structure": "a calculated one from the Materials Project"}, "ground_state": {"method": "r²SCAN", "program": "our DFT code", "energy_above_hull_meV_per_atom": 72, "magnetic_order": "none"}, "notes_on_the_results": {"notes": ["As the Fermi level rises through the gap, the defect's charge goes from +1 to 0, then −1. (+1/0) lies 1.39 eV above the valence-band top and 6.80 eV below the conduction-band bottom. (0/−1) lies 3.65 eV above the valence-band top and 4.54 eV below the conduction-band bottom.", "Counting from the valence-band top, the study from r²SCAN's energies, in HSE06's gap of 5.4 eV, has (0/−1) at 2.38 eV. That puts (0/−1) 3.07 eV below HSE06's conduction-band bottom. That study's energy at a charge of 0 isn't plain r²SCAN's, whose self-interaction tends to spread a carrier. The trapped hole's energy is taken from its orbital, as calculated in the same structure without that carrier.", "At a charge of −1, it has 4 O at 1.74 Å, where Ge had 4 O at 1.75 Å. At a charge of 0, with one unpaired electron and 90% of the atoms' spin on one O, it has 4 O at 1.71 to 1.88 Å, where Ge had 4 O at 1.75 Å. At a charge of +1, it has 4 O at 1.68 to 1.85 Å, where Ge had 4 O at 1.75 Å, and lies 0.4 Å off the site, and one O atom has moved 1.5 Å off its site, and two O have formed a bond of 1.55 Å.", "At a charge of +1, DD-RSH-CAM leaves a force of 2.2 eV/Å, net of any in the perfect cell, on an atom, so that state might gain up to some tenths of an eV by relaxing. With self-interaction taken out, the study in r²SCAN traps a hole 2.38 eV from the valence-band top, at a charge of 0. Methods can differ by half an eV or more on such a carrier, even on one structure.", "No starting structure put a second hole into the first one's distortion, so a state with two may lie lower than any here, which would deepen its level or add one.", "In the study in r²SCAN, the last hole at a charge of +1 is bound hardly more deeply, if at all, than one that traps itself in the perfect crystal, which gains 0.70 eV with its self-interaction avoided. So it may belong or pass to the host, and that charge may not be stable. In our tests on nine oxides of Zn, Cd or main-group metals, DD-RSH-CAM's gap was always wider than the measured one, by 0.7 eV on average. So this gap may be too wide, and levels may lie nearer one edge or both than is given.", "The remaining notes are on the crystal's structure and ground state.", "The crystal lies 72 meV per atom above another structure of this formula, one from the Materials Project in space group P4_2/mnm."]}, "run_times": {"this_property": ["Our DFT code, r²SCAN DFPT permittivity and Born charges with their ground state (12 atoms, 64 k-points, further k-points of its own for the field's response): 9 s on 16 vCPUs (AMD EPYC).", "Our DFT code, RPA@r²SCAN dielectric matrix at one q-point with its ground state (12 atoms, 4 k-points, 736 empty bands, 150 eV screening cutoff): 12 s on 16 vCPUs (AMD EPYC).", "Our DFT code, DD-RSH-CAM single point (12 atoms, 32 k-points): 21 s on 16 vCPUs (AMD EPYC).", "Our DFT code, r²SCAN single point (12 atoms, 64 k-points): 4 s on 4 vCPUs (AMD EPYC 9R45).", "Our DFT code, HSE06 single point (12 atoms, 32 k-points): 11 s on 16 vCPUs (AMD EPYC).", "Our DFT code, r²SCAN single point with band energies (12 atoms, 108 k-points, bands at 4 k-points): 6 s on 4 vCPUs (Intel Xeon 6975P-C).", "Our DFT code, r²SCAN DFPT Γ-point phonons, permittivity and Born charges with their ground state (12 atoms, 64 k-points, further k-points of its own for the field's response): 24 s on 16 vCPUs (AMD EPYC).", "pydefect, finite-size charge corrections, 20 runs: 2 to 3 s each on 4 vCPUs (AMD EPYC), summing to 51 s.", "Its runs, timed or not, include those on the perfect crystal, and the semilocal search for the defect's structures."]}}